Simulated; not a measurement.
{"formula": "Sc5Al", "space_group": "P4/mmm", "property": "relaxed structure and formation energy", "method": {"name": "r²SCAN", "program": "dft", "known_error": "On alloys and other crystals with few anions or none in our tests, it missed measured formation enthalpies by 0.05 eV per atom and volumes by 1.5% on average. Its competing phases and elements may have used any of our builds. Put on one zero, their energies agreed within 0.13 meV per atom in nine of ten, but about one magnetic run in fifty ended in another state."}, "notes": ["A learned potential took the relaxation's first steps, and DFT finished it. No distortion of lower symmetry was looked for, except any that an order of spins or orbitals brings, so the crystal may be unstable against one.", "The hull is built from a list of measured and predicted phases of these elements, in the same method. Most of those were relaxed by a learned potential and then loosely by DFT, which in a few left the potential's cell as it was.", "In our tests the cohesive energies of 22 transition metals missed by 0.4 eV per atom on average, and a compound carries its elements' errors in proportion.", "The states at the Fermi level are averaged over about 0.1 eV.", "A label such as Sc1 counts that element's sites, in the structure's order.", "The formation energy is relative to hcp Sc (ferromagnetic in r²SCAN, unlike the real metal; the moments lower that metal by about 40 meV per Sc atom) and fcc Al.", "r²SCAN can give a metal moments that are too large, or that the real one lacks, and can choose the wrong order."], "caution": "Some of these results are doubtful; see the notes after them.", "structure": {"cell": {"a": 3.35, "c": 12.454}, "sites": [["Sc", "1a", 0, 0, 0], ["Sc", "2g", 0, 0, 0.3577], ["Sc", "2h", 0.5, 0.5, 0.1811], ["Al", "1d", 0.5, 0.5, 0.5]], "relaxed_in": "r²SCAN", "before_relaxation": {"source": "a calculated one from the Alexandria database", "space_group": "P4/mmm", "cell": {"a": 3.245, "c": 13.016}, "sites": [["Sc", "1a", 0, 0, 0], ["Sc", "2g", 0, 0, 0.3565], ["Sc", "2h", 0.5, 0.5, 0.1774], ["Al", "1d", 0.5, 0.5, 0.5]]}}, "values": {"formation_energy_eV_per_atom": -0.132, "energy_above_hull_meV_per_atom": 64, "cohesive_energy_eV_per_atom": 4.09, "band_gap_eV": 0.0, "states_at_fermi_level_per_eV_per_atom": 0.56, "unenhanced_sommerfeld_coefficient_mJ_per_K2_per_mol_of_atoms": 1.33, "density_g_per_cm3": 2.99, "volume_Å3_per_atom": 23.3, "magnetic_order": "ferrimagnetic", "kind_of_order_is_decided_in_this_method": false, "net_moment_μB_per_formula_unit": 1.66, "dimensions_of_bonding": 3, "is_polar": false, "nearest_neighbours_Å": {"Sc–Al": 2.96, "Sc–Sc": 3.23}, "neighbours": {"Sc1": "12 Sc (8 at 3.27 and 4 at 3.35 Å) [cuboctahedron]", "Sc2": "4 Al at 2.96 Å and 9 Sc (4 at 3.23, 4 at 3.35 and 1 at 3.55 Å)", "Sc3": "12 Sc (4 at 3.23, 4 at 3.27 and 4 at 3.35 Å) [cuboctahedron]", "Al": "8 Sc at 2.96 Å"}, "shortest_distances_of_other_pairs_Å": {"Al–Al": 3.35}, "lowest_mixture_of_other_formulas": [{"formula": "Sc3Al", "space_group": "P6_3/mmc", "share_of_atoms": 0.667, "formation_energy_eV_per_atom": -0.295, "structure_is_from": "the Materials Project"}, {"formula": "Sc", "share_of_atoms": 0.333}], "energy_above_that_mixture_meV_per_atom": 64}, "notes_on_the_results": {"notes": ["Another structure of this formula, one from Alexandria in space group Cmmm, lies 3 meV per atom below the crystal, which counts as a tie, and has nearly the same volume.", "The magnetic order is undecided, since the lowest states are too close to rank with confidence.", "In its magnetic order, a distortion shifts atoms by up to 0.07 Å, which is averaged out in the structure that is given."]}, "run_times": {"relaxation_and_ground_state": ["The learned potential PET-MAD, first guess at the structure, which DFT may not use (6 atoms): 13 s on 4 vCPUs (AMD EPYC).", "r²SCAN single point, 27 runs: from 9 s (6 atoms, 324 k-points, light settings) to 58 s (6 atoms, 676 k-points, spin-polarised) on 4 vCPUs, summing to 9.7 min.", "r²SCAN single point, 15 runs (spin-polarised): from 9 s (12 atoms, 200 k-points, light settings) to 50 s (24 atoms, 144 k-points, light settings) on 16 vCPUs, summing to 4.3 min.", "r²SCAN relaxation, 4 runs (spin-polarised): from 11 s (6 atoms, 256 k-points, 5 steps) to 38 s (12 atoms, 338 k-points, 5 steps) on 16 vCPUs, summing to 84 s.", "r²SCAN single point with band energies (6 atoms, 676 k-points, bands at 169 k-points, spin-polarised): 20 s on 16 vCPUs (AMD EPYC).", "Together these used 2.3 vCPU-hours."]}}